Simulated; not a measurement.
{"formula": "NaOsCl5", "space_group": "C2/c", "property": "Bader charges", "method": {"name": "r²SCAN+rVV10, with Bader's analysis of the density", "program": "our DFT code", "known_error": "In our tests on over 100 crystals, our DFT code's and VASP's mean charges of an element differed by 0.01 e in the median, and by about 0.3 e at most, in perchlorates, where our DFT code's match a calculation with all the electrons."}, "notes": ["Sites are numbered by element in the order of the structure's list, and are given only where an element's atoms differ by 0.05 e or more.", "A Bader charge is not an oxidation state: in a salt it's usually smaller, and in an alloy it also counts how the atoms share the space.", "Our own script averages the atoms' charges, and gives any maximum of the density on a bond between two like atoms of a non-metal or metalloid to those atoms.", "The values leave out spin–orbit coupling.", "The remaining notes are on the crystal's structure and ground state.", "Without a U, the gap in r²SCAN+rVV10 of a compound with moments on an open d shell can be several times too narrow.", "The magnetic orders were compared without spin–orbit coupling, which is strong on Os, and can change which is lowest.", "r²SCAN+rVV10 can choose the wrong magnetic order, or give one to a crystal that really has none."], "caution": "The crystal's structure or ground state is in some doubt; see the notes after the results.", "values": {"mean_charges_e": {"Na": 0.89, "Os": 1.52, "Cl": -0.48}, "charges_of_unlike_sites_e": {"Cl1": -0.42, "Cl2": -0.55, "Cl3": -0.45}, "mean_basin_volumes_Å3": {"Na": 9.8, "Os": 13.9, "Cl": 29.0}}, "structure": {"cell": {"a": 10.716, "b": 7.704, "c": 8.777, "beta": 110.66}, "sites": [["Na", "4e", 0, 0.5262, 0.25], ["Os", "4a", 0, 0, 0], ["Cl", "4e", 0, 0.8889, 0.25], ["Cl", "8f", 0.0814, 0.2798, 0.4797], ["Cl", "8f", 0.2127, 0.0985, 0.126]], "relaxed_in": "r²SCAN+rVV10", "starting_structure": "a calculated one from the Alexandria database"}, "ground_state": {"method": "r²SCAN+rVV10", "program": "our DFT code", "energy_above_hull_meV_per_atom": 80, "magnetic_order": "antiferromagnetic"}, "notes_on_the_results": {"notes": ["The remaining notes are on the crystal's structure and ground state.", "The crystal's relaxation moved far from the starting structure.", "The crystal's strongest bonds, judged by their lengths, formed layers before its relaxation, and now form a three-dimensional network.", "By the formula's charges, its Os has four 5d electrons, and in an octahedron spin–orbit coupling usually leaves such an ion with no moment (J = 0). So the real crystal may well have no moments on Os, and no order of them. In our tests K₂OsBr₆ and Ba₂YIrO₆ kept their moments even with the coupling, though both are really non-magnetic (Warzanowski et al., doi:10.1103/PhysRevB.108.125120, 2023; and Hammerath et al., arXiv:1707.06027, 2017)."]}, "run_times": {"this_property": ["Our DFT code, r²SCAN+rVV10 single point with Bader charges (28 atoms, 72 k-points, spin-polarised): 46 s on 16 vCPUs (Intel Xeon)."]}}